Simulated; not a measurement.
{"formula": "TiSnO4", "space_group": "I4_1md", "property": "vacancy", "of": {"defect": "Sn vacancy", "charge": 0}, "method": {"name": "r²SCAN supercell, relaxed in a fixed cell", "program": "dft", "known_error": "In 25 pure metals the vacancy's energy was 0.3 eV from the measured one on average and up to 1.1 eV off, and five vacancies other than O's in compounds with a gap were 0.2 to 1.1 eV too low; no alloy or metallic compound was checked, and of magnetic compounds only two oxides, whose O vacancies were 0.3 and 0.9 eV too high."}, "notes": ["Those differ slightly, which adds to the error of any difference between the runs, and can by itself fail a check.", "It is in a supercell of 96 atoms that repeats every 11.2 Å.", "In the compound the chemical potential of Sn is at most its element's, and wherever it is lower, the vacancy costs less by as much.", "Only the neutral defect was calculated, though in a crystal with a gap a charged one may cost less.", "The values leave out spin–orbit coupling.", "The remaining notes are on the crystal's structure and ground state.", "The gap in r²SCAN is typically 20 to 30% too narrow, by our tests."], "caution": "Some of these results are doubtful; see the notes after them.", "values": {"formation_energy_with_its_atom_put_in_its_element_eV": 9.51, "the_same_with_no_atom_moved_eV": 13.06, "element_as": "grey Sn (space group Fd-3m)", "change_of_net_moment_muB": 2.0}, "structure": {"cell": {"a": 6.618, "c": 6.177}, "sites": [["Ti", "4a", 0, 0, 0], ["Sn", "4a", 0, 0, 0.4978], ["O", "8b", 0, 0.1932, 0.7589], ["O", "8b", 0, 0.1965, 0.2363]], "relaxed_in": "r²SCAN", "starting_structure": "a calculated one from the Alexandria database"}, "ground_state": {"method": "r²SCAN", "program": "dft", "energy_above_hull_meV_per_atom": 49, "magnetic_order": "none"}, "notes_on_the_results": {"notes": ["Relaxing moves the nearest atoms: 6 O by between 0.92 Å inwards and 0.26 Å outwards. That counts only the distance from the site, and the whole move is up to 1.47 Å. The distances that shorten by 0.4 Å or more, to under 3.6 Å, are 1 O–O from 2.94 to 1.22 Å, 1 O–Ti from 3.74 to 2.99 Å, 1 O–Ti from 4.20 to 3.26 Å, 1 O–Sn from 4.15 to 3.48 Å, 1 O–O from 2.85 to 2.37 Å, 1 O–O from 3.39 to 2.82 Å and 2 more, which may include new bonds.", "The crystal's gap in r²SCAN is 2.20 eV, and the vacancy leaves 2.0 empty states in it, about 1.2 eV above the valence band.", "Many real oxides, nitrides and halides trap a hole on one or two anions beside a cation's vacancy, and a functional without exact exchange tends to spread it. So such a vacancy's empty levels may lie much deeper in the gap, and nothing here shows that it is a shallow acceptor.", "One Ti lies 7.3 Å away, about as far as the supercell reaches, yet its bond to one O, which is 5.5 Å from the defect, goes from 1.98 to 1.82 Å. So the distortion may be that of the defect and its copies together, and a lone one's may differ. A learned potential (PET-OMat) gave DFT its first guess. It also pushed the atoms around this vacancy to look for other minima, and the lowest that it reached in that way led DFT to the form that counts. Such a search can miss a still lower one. Six further starting structures for DFT had a new bond or two between the vacancy's anions. Those gave no clearly lower form. Also relaxed: the same site from a starting structure with bonded anions, 0.69 eV higher (its largest move is O's 0.87 Å and its shortest new contact is O–O at 1.22 Å); the same site from a starting structure with bonded anions, 0.93 eV higher (its largest move is O's 1.34 Å and its shortest new contact is O–O at 1.27 Å); the same site from a starting structure with bonded anions, 1.38 eV higher (its largest move is O's 0.84 Å and its shortest new contact is O–O at 1.21 Å); the same site from a starting structure with bonded anions, 1.59 eV higher; the same site from the undistorted crystal, 1.65 eV higher; the same site from a starting structure with bonded anions, 3.15 eV higher.", "The remaining notes are on the crystal's structure and ground state.", "Another structure of this formula, one from the Materials Project in space group Cmmm, lies 24 meV per atom below the crystal."]}, "run_times": {"this_property": ["The learned potential PET-OMat, relaxations of a supercell with a vacancy (95 atoms, 1 defect position): 63 s on 16 vCPUs (Intel Xeon).", "r²SCAN relaxation in a fixed cell, 14 runs (4 k-points): from 33 s (96 atoms, 6 steps) to 2.1 min (95 atoms, spin-polarised, 12 steps) on 16 vCPUs (AMD EPYC), summing to 18 min.", "r²SCAN single point, 19 runs: from 34 s (95 atoms, 4 k-points, spin-polarised) to 3.3 min (95 atoms, 3×3×3 k-mesh, spin-polarised) on 16 vCPUs (AMD EPYC), summing to 18 min.", "r²SCAN single point, 2 runs (12 atoms): 10 s (32 k-points) and 11 s (6×6×6 k-mesh) on 4 vCPUs (AMD EPYC).", "r²SCAN single point, 6 runs (95 atoms, 4 k-points, spin-polarised): 2.2 to 4.2 min each on 16 vCPUs (AMD EPYC), summing to 18 min.", "Together these used 15 vCPU-hours.", "Its runs, timed or not, include those on the perfect crystal, but not any shared ones behind its element's energy."]}}